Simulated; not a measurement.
{"property": "core-level binding energies and their shifts (XPS)", "surface": "hydroxylated monoclinic ZrO₂(-111), with 4.5 bridging OH per nm²", "species": "What this step leaves on the surface.", "step": "First ligand exchange, on hydroxylated monoclinic ZrO₂(-111), with 4.5 bridging OH per nm²: SiMe₃(NMe₂) binds at O–H and loses NMe₂ as HNMe₂", "equation": "O–H* + SiMe₃(NMe₂) → O–SiMe₃* + HNMe₂", "notation": "A star marks what is bound to the surface. Me is methyl and NMe₂ is dimethylamido.", "molecules": ["SiMe₃(NMe₂), (dimethylamino)trimethylsilane (DMATMS)", "HNMe₂, dimethylamine"], "structure_from": "r²SCAN+rVV10 in our DFT code relaxed it, after a search with a learned potential. In that functional the step's energy is -1.01 eV, where a negative one is downhill. That doesn't show that the step occurs, and the product may have lower forms.", "series": ["Core levels after a step on several surfaces: SiMe₃(NMe₂) binds at X–H and loses NMe₂ as HNMe₂, changing the surface", "Core levels after a step on hydroxylated monoclinic ZrO₂(-111), with 4.5 bridging OH per nm²: a precursor of Si binds at O–H and loses NMe₂ as HNMe₂, changing the rest of the precursor"], "slab": "The slab was cut from the bulk crystal, with 3 trilayers, of which the lowest is held. Water was split on it, at places that were sought with the learned potential PET-MAD and ranked in r²SCAN+rVV10. Its back has the same ending, which is held too. Here its cell has 78 O, 36 Zr, 20 H, Si and 3 C in all, on 1.33 nm², which makes 0.75 of the added species per nm². Every OH bridges two Zr, whereas half of those on the like face of HfO₂ are terminal, so the two differ in their sites as well as their cation.", "definition": "A binding energy is the energy that takes one electron out of that atom's core shell, with the other electrons relaxed and the nuclei held, as in the main line of an X-ray photoelectron spectrum (XPS). It counts from the clean face's vacuum level, with the substrate's own lines held where they are on the clean face, as spectra are aligned in practice. A measured spectrum counts from the sample's Fermi level, and so lies several eV lower, so it's the distances between the lines here, the substrate's included, that compare with one. A shift is this line less the other, so that a positive one is a higher binding energy. Its initial-state part is the change in the depth of the shell's Kohn–Sham level without a hole, and its final-state part is the rest, which is negative where the hole is better screened. Satellites, multiplets and vibrations are left out.", "method": "Plane-wave PAW DFT in VASP 6.6.1, in r²SCAN, HSE06 and PBEsol, all on that one structure, with a cutoff of 450 eV, real-space projectors, Gaussian smearing of 0.05 eV, the Γ point, and the Coulomb kernel cut off across the vacuum. The PAW files are O, Zr_sv, H, Si_GW and C. Each energy is the difference of two self-consistent total energies, with and without the hole (ΔSCF). The hole is spherical and has no spin, and the rest of the core is frozen. The runs have no spin. The electron leaves the slab. Our own classical correction turns the thin slab, with a hole in every cell, into a thick solid with one hole. It treats the hole as a charge in a layered dielectric (after Komsa and Pasquarello, Phys. Rev. Lett. 110, 095505, 2013), whose permittivity is the slab's own answer to a field in r²SCAN. With a hole the bands' fillings are held, with few or no empty bands, so VASP's warnings of too few bands and of their order are expected. The energy is minimised until a step gains under 3 meV, or for at most 16 steps (twice, if those still gain over 30), in PBEsol from the ground state's orbitals, and then in each other functional from the last one's. That aims at the state which grows out of the ground state, though where the hole pulls an empty level down, electrons can drift into it. Charges are Bader's, from critic2, and count the hole's own. They're only a rough guide to a shift, since a hole makes its atom's basin swell, and the border between two atoms of one element moves easily. So a species' gain of Bader electrons overstates what the hole draws from the slab, most of all where its atom is bonded to the surface. A bond here is a distance within about 0.4 Å of the sum of two covalent radii. For H that is 0.3 Å, so a line's fragment may be named without an H that bridges to the surface.", "scale": "The calculation gives only differences, so each functional is made to match one measured line of each element, which no shift depends on: Si 2p3/2 at 107.1 eV in SiH4 gas (our estimate from the 107.3 eV that Ozaki et al., 2016 give for Si 2p, which we take for the doublet's centre); C 1s at 290.84 eV in CH4 gas (as given by Wang and Chong, 2025); O 1s at 539.9 eV in H2O gas (as given by Ozaki et al., 2016); Zr 3d5/2 at 178.8 eV from the Fermi level in zirconium (as given by the X-Ray Data Booklet), with HSE06 made to match r²SCAN on ZrCl4 gas instead. ", "known_errors": "Our lab check was on OH, water and small molecules on oxides, half of them on TiO₂. r²SCAN missed 14 measured shifts between two lines of one element in one sample by 0.30 eV on average, or 11% of their mean size (HSE06 by 0.31 eV and PBEsol by 0.29 eV), and by 1.1 at most, and had the right sign in 14 of the 14 of 0.2 eV or more. It missed 4 distances between lines of unlike elements by 0.34 eV on average, or 0.16% (HSE06 by 0.26 eV and PBEsol by 0.53 eV), and by 0.5 at most. That met our own marks. It had no case like this one, with such a species on this sort of substrate, so these values' errors may be larger. The scale of Zr is set in a metallic crystal, and carries over to other materials less well. On such scales r²SCAN's binding energies of gases were off from measurements by -0.1 to +0.1 eV for Sn, -1.2 to -0.3 eV for Ti, -1.1 to -0.3 eV for Cr, +0.3 to +0.4 eV for Fe and +0.2 to +0.9 eV for Co (at most 0.3%), and no other element was tested. A distance between such a line and another element's has that error too, and shifts between like compounds should be surer. On the molecules by which we chose the PAW files, r²SCAN's shifts differed on average from those of all-electron PySCF, whose whole core relaxes, by 0.18 eV for Si (7%; 6 molecules; 0.11 eV in the final-state part alone), 0.05 eV for C (1%; 10 molecules; 0.03 eV in the final-state part alone), 0.03 eV for O (2%; 8 molecules; 0.05 eV in the final-state part alone) and 0.05 eV for Zr (2%; 4 molecules; 0.05 eV in the final-state part alone). In tests on a few insulators and semiconductors, a line moved by 0.03 eV on average and 0.16 at most with the holes twice as far apart, at the same coverage (21 holes, in PBEsol); by 0.03 eV on average and 0.10 at most with a thicker slab (9 holes, in PBEsol); by 0.01 eV on average and 0.08 at most with a finer k-mesh (15 holes, in PBEsol); by 0.03 eV on average and 0.13 at most with a cutoff of 600 eV and exact projectors (9 holes, in r²SCAN). Between our thin slabs of one compound, the distance of the substrate's own lines from each other varies by up to about 0.4 eV (0.7 in SrTiO₃). No shift of a surface species from a free molecule was checked against measurements, and such a one also has the error of the face's vacuum level. The lines are for this coverage, and include the field of the species in the other cells. In three PBEsol tests outside metals, a quarter of the coverage moved a line by 0.14 to 0.37 eV, or 14 to 27% of the species' change to the vacuum level. A line also depends on its structure: bonds 0.02 Å shorter moved one molecule's Hf 4f by 0.22 eV.", "substrate": {"about": "Its own lines are of a hole on one atom near the clean slab's middle, which is only 5 Å under its outermost atoms, moved by their initial-state shifts to the mean of that element's atoms there.", "binding_energy_eV": {"Zr 3d5/2": {"r²SCAN": 186.1, "HSE06": 186.12, "PBEsol": 185.78}, "O 1s": {"r²SCAN": 534.66, "HSE06": 534.63, "PBEsol": 534.83}}, "standard_deviation_of_those_atoms'_levels_in_r²SCAN_eV": {"Zr": 0.05, "O": 0.22}, "electronic_permittivity_in_the_slab's_middle_in_r²SCAN": 4.9, "change_of_the_vacuum_level_from_the_clean_face's_in_r²SCAN_eV": -0.15}, "lines": [{"line": "Si 2p3/2", "atom": "Si1", "which_is": "Si in C3H9Si, bonded to 3 C, and to O of the surface", "atoms_like_it_with_itself": 1, "bond_lengths_ang": {"C": [1.86, 1.87, 1.87], "surface O": [1.65]}, "height_over_the_clean_face's_outermost_heavy_atom_ang": 1.4, "binding_energy_eV": {"r²SCAN": 105.45, "HSE06": 105.49, "PBEsol": 105.4}, "shifts": [{"from": "free SiMe3(NMe2)'s Si bonded to N and 3 C", "eV": {"r²SCAN": -0.4, "HSE06": -0.38, "PBEsol": -0.46}, "initial-state_part_in_r²SCAN_eV": 0.58, "final-state_part_in_r²SCAN_eV": -0.98}], "in_r²SCAN": {"bader_charge_without_and_with_the_hole_e": [2.9, 2.25], "species'_gain_of_bader_electrons_with_the_hole": 0.24, "correction_for_the_hole's_images_already_included_eV": 2.69}}, {"line": "C 1s", "atom": "C2", "which_is": "C in C3H9Si, bonded to 3 H and Si", "atoms_like_it_with_itself": 3, "bond_lengths_ang": {"H": [1.09, 1.09, 1.1], "Si": [1.87]}, "height_over_the_clean_face's_outermost_heavy_atom_ang": 2.0, "binding_energy_eV": {"r²SCAN": 288.91, "HSE06": 288.95, "PBEsol": 288.92}, "shifts": [{"from": "free SiMe3(NMe2)'s C bonded to 3 H and Si", "eV": {"r²SCAN": -0.77, "HSE06": -0.74, "PBEsol": -0.82}, "initial-state_part_in_r²SCAN_eV": 0.3, "final-state_part_in_r²SCAN_eV": -1.07}], "in_r²SCAN": {"bader_charge_without_and_with_the_hole_e": [-0.77, -1.43], "species'_gain_of_bader_electrons_with_the_hole": 0.1, "correction_for_the_hole's_images_already_included_eV": 2.76}}, {"line": "O 1s", "atom": "O3", "which_is": "surface O bonded to 2 Zr, and to Si of the species", "atoms_like_it_with_itself": 1, "bond_lengths_ang": {"Zr": [2.19, 2.24], "species Si": [1.65]}, "height_over_the_clean_face's_outermost_heavy_atom_ang": -0.3, "binding_energy_eV": {"r²SCAN": 535.38, "HSE06": 535.37, "PBEsol": 535.47}, "shifts": [{"from": "the substrate's own line", "eV": {"r²SCAN": 0.72, "HSE06": 0.74, "PBEsol": 0.64}, "initial-state_part_in_r²SCAN_eV": 0.13, "final-state_part_in_r²SCAN_eV": 0.59}], "in_r²SCAN": {"bader_charge_without_and_with_the_hole_e": [-1.51, -0.9], "correction_for_the_hole's_images_already_included_eV": 2.46}}], "agreement_of_the_functionals": {"shifts_whose_sign_they_agree_on": 3, "shifts_whose_sign_they_disagree_on": 0, "their_mean_span": "0.08 eV, or 13% of the shifts' mean size"}, "clean_face's_top_atoms'_binding_energies_in_r²SCAN_eV": ["O bonded to H and 2 Zr, 0.0 Å deep: 535.68", "O bonded to H and 2 Zr, 0.3 Å deep: 536.22", "O bonded to 3 Zr, 1.2 Å deep: 534.07", "O bonded to 4 Zr, 2.6 Å deep: 534.58", "O bonded to 3 Zr, 1.8 Å deep: 534.34", "O bonded to 3 Zr, 2.8 Å deep: 534.17"], "structure": {"about": "In Å, with z along the outward normal. The atoms with lines are numbered, and the rest of the species and the slab's nearest atoms follow.", "cell_ang": [[11.97, 0.0, 0.0], [-4.981, 11.115, 0.0], [0.0, 0.0, 24.0]], "atoms": ["Si1 0.00 0.00 0.00", "C2 -0.98 1.46 0.63", "O3 -0.01 0.09 -1.65", "C -0.85 -1.59 0.51", "H -0.39 -2.48 0.07", "H -0.86 -1.72 1.59", "H -1.89 -1.55 0.17", "C 1.74 0.11 0.65", "H 1.73 0.13 1.75", "H 2.22 1.03 0.31", "H 2.37 -0.72 0.33", "H -1.03 1.44 1.73", "H -2.02 1.46 0.28", "H -0.52 2.40 0.34", "H 1.49 -2.32 -0.95", "Zr 1.10 -0.70 -3.36", "Zr -1.77 1.07 -2.63", "O -3.77 0.65 -1.37", "H -4.24 1.40 -0.98", "O -0.64 0.36 -4.20", "O 2.91 -0.74 -2.30", "O 1.93 -3.07 -1.36", "O -0.25 2.72 -2.58", "O -0.15 -2.32 -3.14", "O -2.56 -0.97 -2.59", "O -2.76 2.99 -2.28", "O 2.03 1.27 -3.72", "O -0.89 -4.70 -2.52", "Zr -2.14 -2.93 -3.02"]}, "run_times": ["a ground state or a core hole in VASP, with no result as it passed its time limit: 25,204 s on 16 vCPUs (Intel Xeon).", "the ground state of a slab in VASP, in PBEsol and then r²SCAN and then HSE06, with its answer to a field (138 atoms): 2,446 s on 32 vCPUs (Intel Xeon).", "a core hole of a slab in VASP, in PBEsol and then r²SCAN and then HSE06, 3 runs (138 atoms): 1,991 to 2,482 s each on 16 vCPUs (Intel Xeon)."]}